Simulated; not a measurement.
{"formula": "Co3(PO4)2", "space_group": "P2_1/c", "property": "relaxed structure and formation energy", "method": {"name": "r²SCAN+U (U = 2.3 eV on Co)", "program": "dft", "known_error": "On oxides and halides with a U in our tests, it missed measured formation enthalpies by 0.03 eV per atom and volumes by 1% on average. Its competing phases and elements may have used one too. Put on one zero, their energies agreed within 0.13 meV per atom in nine of ten, but about one magnetic run in fifty ended in another state."}, "notes": ["A learned potential took the relaxation's first steps, and DFT finished it. No distortion of lower symmetry was looked for, except any that an order of spins or orbitals brings, so the crystal may be unstable against one.", "The hull is built from a list of measured and predicted phases of these elements, in the same method. Most of those were relaxed by a learned potential and then loosely by DFT, which in a few left the potential's cell as it was.", "The energies of the metals with a U, and of O₂, F₂ and Cl₂, each have a shift that is fitted to measured formation enthalpies.", "A label such as Co1 counts that element's sites, in the structure's order.", "The formation energy is relative to Co's fitted energy, black P (measured enthalpies usually start from red P or else from white P, which lies higher) and O₂'s fitted energy.", "Its gap is called direct or indirect in the zone of the magnetic cell, which is twice as large as the crystal's primitive cell and folds its bands.", "In our tests on oxides, the gap in r²SCAN with a U missed measured ones by 0.5 eV on average, and was about as often too wide as too narrow.", "r²SCAN+U can choose the wrong magnetic order, or give one to a crystal that really has none."], "caution": "Some of these results are doubtful; see the notes after them.", "structure": {"cell": {"a": 5.064, "b": 8.371, "c": 8.798, "beta": 120.79}, "sites": [["Co", "2a", 0, 0, 0], ["Co", "4e", 0.0195, 0.1395, 0.6147], ["P", "4e", 0.3425, 0.6944, 0.3027], ["O", "4e", 0.1955, 0.6371, 0.7441], ["O", "4e", 0.1889, 0.5795, 0.1431], ["O", "4e", 0.2767, 0.6432, 0.4472], ["O", "4e", 0.3102, 0.1951, 0.1267]], "relaxed_in": "r²SCAN+U (U = 2.3 eV on Co)", "before_relaxation": {"source": "a measured one from the Crystallography Open Database", "space_group": "P2_1/c", "cell": {"a": 5.064, "b": 8.371, "c": 8.794, "beta": 121.01}, "sites": [["Co", "2a", 0, 0, 0], ["Co", "4e", 0.033, 0.137, 0.609], ["P", "4e", 0.335, 0.69, 0.302], ["O", "4e", 0.197, 0.637, 0.747], ["O", "4e", 0.198, 0.578, 0.145], ["O", "4e", 0.274, 0.644, 0.448], ["O", "4e", 0.322, 0.199, 0.128]]}}, "values": {"formation_energy_eV_per_atom": -2.041, "energy_above_hull_meV_per_atom": 0, "band_gap_eV": 3.61, "gap_is_direct": true, "least_direct_gap_eV": 3.61, "density_g_per_cm3": 3.8, "volume_Å3_per_atom": 12.32, "magnetic_order": "antiferromagnetic", "kind_of_order_is_decided_in_this_method": true, "net_moment_μB_per_formula_unit": 0.0, "dimensions_of_bonding": 3, "is_polar": false, "nearest_neighbours_Å": {"P–O": 1.53, "Co–O": 1.98}, "neighbours": {"Co1": "6 O (2 at 2.07, 2 at 2.14 and 2 at 2.18 Å) [CoO₆ octahedron, angles 81 to 99°]", "Co2": "5 O at 1.98 to 2.24 Å", "P": "4 O (1 at 1.53, 2 at 1.54 and 1 at 1.55 Å)", "O1, O2, O3 and O4": "1 P at 1.53 to 1.55 Å and 2 Co at 1.98 to 2.24 Å"}, "shortest_distances_of_other_pairs_Å": {"Co–Co": 3.03}, "lowest_mixture_of_other_formulas": [{"formula": "Co2P2O7", "space_group": "P2_1/c", "share_of_atoms": 0.846, "formation_energy_eV_per_atom": -2.133, "structure_is_from": "the Materials Project"}, {"formula": "CoO", "space_group": "P6_3mc", "share_of_atoms": 0.154, "formation_energy_eV_per_atom": -1.233, "structure_is_from": "the Materials Project"}], "energy_above_that_mixture_meV_per_atom": -46}, "measured": ["Measured at an unlisted temperature: a = 5.064 Å, b = 8.371 Å, c = 8.794 Å and β = 121.01° (Acta Chemica Scandinavica A 37, 715, 1983; COD 1536087). The relaxed volume is 0.3% larger. In the measured cell, the relaxed fractional coordinates put every atom within 0.11 Å of its measured place.", "The measured melting point is 1433 K (quoted by Tena et al., Materials, 2022).", "Measured: density 3.8 g/cm³ (monoclinic).", "Measured: volume 12.29 Å³/atom (diffraction).", "Measured: volume 11.17 Å³/atom (diffraction)."], "notes_on_the_results": {"notes": ["Through its 6 O, Co1 shares edges with 2 Co, and corners with 2 Co (Co–O–Co 120°) and 6 P. Through its 5 O, Co2 shares edges with 2 Co and 1 P, and corners with 1 Co (Co–O–Co 120°) and 3 P. Through its 4 O, P shares an edge with 1 Co, and corners with 6 Co.", "The CoO in the mixture lies 4 meV per atom below its usual form, which is in space group Fm-3m (COD 1533087).", "Another structure of this formula, one from the Materials Project in space group P2_1/c too, lies 5 meV per atom above the crystal, which counts as a tie, and its volume is about 9% smaller.", "The relaxed crystal is itself among the listed phases, one from the Materials Project, and the Materials Project or the COD lists a sample in its space group.", "Occupations of the d shells' natural orbitals, out of 1 for each spin, with U = 2.3 eV on Co: Co1, majority 1.00 × 4, 0.99 and minority 1.00 × 2, 0.10, 0.09, 0.03; Co2, majority 1.00 × 3, 0.99 × 2 and minority 1.00, 0.99, 0.12, 0.08, 0.07.", "The electrons with a U may settle in several states, and this is the lowest that a search found in this cell."]}, "run_times": {"relaxation_and_ground_state": ["The learned potential PET-OMat, first guess at the structure, which DFT may not use (26 atoms): 9 s on 4 vCPUs (AMD EPYC).", "r²SCAN+U single point, 27 runs (spin-polarised): from 10 s (26 atoms, 36 k-points, light settings) to 45 s (52 atoms, 72 k-points) on 16 vCPUs (AMD EPYC), summing to 8.3 min.", "r²SCAN+U single point (26 atoms, 36 k-points, light settings): 20 s on 4 vCPUs (Intel Xeon).", "r²SCAN+U search for the lowest filling of the orbitals, 2 runs (spin-polarised, light settings): 41 s (52 atoms, 6 k-points) and 9.0 min (26 atoms, 12 k-points) on 4 vCPUs (AMD EPYC).", "r²SCAN+U relaxation (26 atoms, 36 k-points, spin-polarised, 6 steps): 23 s on 16 vCPUs (AMD EPYC).", "r²SCAN+U single point with band energies, 2 runs (52 atoms, 72 k-points, spin-polarised): 36 s (bands at 7 k-points) and 1.8 min (bands at 75 k-points) on 16 vCPUs (AMD EPYC).", "Together these used 3.6 vCPU-hours."]}}